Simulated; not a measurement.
{"material": "amorphous Al₀.₉Sr₀.₁O₁.₄₅ on 4H-SiC", "family": "amorphous insulators on GaN and silicon carbide", "design": {"channel": "4H-SiC", "host": "Al", "guest": "Sr", "share": 0.1, "nitrogen": 0}, "what": "one periodic stack of amorphous Al₀.₉Sr₀.₁O₁.₄₅ and 4H-SiC(0001), with two interfaces", "formula": "Al42Sr5C120H24O80Si120", "method": "Quenched from the melt with the learned potential PET-MAD, and partly relaxed in r²SCAN with the channel's inner planes held. The barriers use this stack's line-up, HSE06 edges for the channel, and dielectric-dependent PBE0 edges for the vibrating glass. The channel is two mirrored halves, whose backs are capped with hydrogen and face each other across a gap.", "check_against_measurements": {"summary": "Barriers for holes were compared with 18 photoemission values from three groups, mostly of simple oxides on GaN. A change of insulator within one group's values was 0.63 eV off, against 1.03 eV for predicting no change, but among the metal oxides alone it was hardly better than predicting no change. Barriers for electrons failed the same check (1.6 eV off, no better than no change), and oxynitrides, the interface's own dipole and the other properties are unchecked.", "properties": {"barrier for holes": {"bar": "missed, with an error in a change of 0.63 eV, where 0.5 was allowed and predicting no change gives 1.03", "least_change_taken_as_resolved": "0.65 eV"}}, "failed": {"barrier for electrons": "an error in a change of 1.63 eV, against a bar of 0.50 and 1.60 for predicting no change"}}, "known_limit": "Against 12 measured cases on GaN and SiC, ten of this method's conduction edges were within about 0.8 eV, as often high as low. MgO's was about 3 eV too low, and that of an oxide of Al and Ti 1.5 eV too high. So a change in the barrier for electrons between insulators was no better than predicting none.", "caveats": ["By our own rule, a cell is partly crystallised if its cations' strongest Bragg peak is over half a perfect crystal's. Glassy ones have 0.15 to 0.4 of it, and some lie between.", "The hybrid's gaps of these glasses can miss those of real films by about 2 eV either way. Silica's is 9.9 eV against a measured 8.9 (Afanas'ev and Stesmans, 2000), and MgO's barriers on GaN are 2.3 eV for holes and 0.1 for electrons, against a measured 1.2 and 2.8 (Supardan and colleagues, 2019)."], "against_photoemission": "This very pair wasn't compared. In the check's Al₂O₃ on 4H-SiC, the insulator's conduction edge over the channel's valence edge is 0.82 eV below one group's measured value, and the barrier for holes is 0.71 eV above one group's measured value. This design may miss by another amount.", "quench_ps": 13.8, "partly_crystallised": false, "strongest_bragg_peak_of_the_cations": 0.208, "barriers_ev": {"electrons": 0.872, "holes": 3.149}, "r2scan_gap_at_one_k_point_ev": 1.974, "largest_force_left_ev_angstrom": 0.033, "structure_from_learned_potential": {"lattice_angstrom": [[9.228, 5.328, 0.0], [-9.228, 5.328, 0.0], [0.0, 0.0, 46.804]], "sites_fractional": [["Si", 0.0007, 0.5007, 0.5847], ["Si", 0.1674, 0.8383, 0.5846], ["Si", 0.9993, 0.0012, 0.5848], ["Si", 0.1671, 0.3362, 0.5855], ["Si", 0.3401, 0.6745, 0.5872], ["Si", 0.3297, 0.1676, 0.5852], ["Si", 0.4988, 0.5009, 0.5867], ["Si", 0.667, 0.8358, 0.586], ["Si", 0.4987, 0.0043, 0.5854], ["Si", 0.6622, 0.3338, 0.586], ["Si", 0.8336, 0.672, 0.5874], ["Si", 0.8343, 0.1705, 0.5865], ["C", 0.17, 0.6706, 0.5732], ["C", 0.3324, 0.0039, 0.5711], ["C", 0.1651, 0.1679, 0.572], ["C", 0.3347, 0.5049, 0.5731], ["C", 0.5027, 0.8377, 0.5722], ["C", 0.4966, 0.3339, 0.5721], ["C", 0.6663, 0.668, 0.573], ["C", 0.833, 0.002, 0.5728], ["C", 0.6675, 0.1699, 0.5727], ["C", 0.8321, 0.5034, 0.5734], ["C", 0.9988, 0.8342, 0.5719], ["C", 0.0003, 0.3346, 0.5711], ["Si", 0.1678, 0.6673, 0.5321], ["Si", 0.3333, 0.001, 0.5314], ["Si", 0.1663, 0.1668, 0.5317], ["Si", 0.3337, 0.5014, 0.5323], ["Si", 0.5005, 0.8337, 0.5319], ["Si", 0.4992, 0.3332, 0.5318], ["Si", 0.6665, 0.6666, 0.5323], ["Si", 0.833, 0.0004, 0.532], ["Si", 0.667, 0.1674, 0.5321], ["Si", 0.8328, 0.5007, 0.5323], ["Si", 0.9994, 0.833, 0.5317], ["Si", 0.9998, 0.3332, 0.5316], ["C", 0.1667, 0.5, 0.5184], ["C", 0.3333, 0.8333, 0.5184], ["C", 0.1667, 1.0, 0.5184], ["C", 0.3333, 0.3333, 0.5184], ["C", 0.5, 0.6667, 0.5184], ["C", 0.5, 0.1667, 0.5184], ["C", 0.6667, 0.5, 0.5184], ["C", 0.8333, 0.8333, 0.5184], ["C", 0.6667, 1.0, 0.5184], ["C", 0.8333, 0.3333, 0.5184], ["C", 0.0, 0.6667, 0.5184], ["C", 0.0, 0.1667, 0.5184], ["Si", 0.1667, 0.5, 0.4779], ["Si", 0.3333, 0.8333, 0.4779], ["Si", 0.1667, 1.0, 0.4779], ["Si", 0.3333, 0.3333, 0.4779], ["Si", 0.5, 0.6667, 0.4779], ["Si", 0.5, 0.1667, 0.4779], ["Si", 0.6667, 0.5, 0.4779], ["Si", 0.8333, 0.8333, 0.4779], ["Si", 0.6667, 1.0, 0.4779], ["Si", 0.8333, 0.3333, 0.4779], ["Si", 0.0, 0.6667, 0.4779], ["Si", 0.0, 0.1667, 0.4779], ["C", 0.1667, 0.6667, 0.4644], ["C", 0.3333, 0.0, 0.4644], ["C", 0.1667, 0.1667, 0.4644], ["C", 0.3333, 0.5, 0.4644], ["C", 0.5, 0.8333, 0.4644], ["C", 0.5, 0.3333, 0.4644], ["C", 0.6667, 0.6667, 0.4644], ["C", 0.8333, 0.0, 0.4644], ["C", 0.6667, 0.1667, 0.4644], ["C", 0.8333, 0.5, 0.4644], ["C", 0.0, 0.8333, 0.4644], ["C", 0.0, 0.3333, 0.4644], ["Si", 0.1667, 0.6667, 0.4241], ["Si", 0.3333, 0.0, 0.4241], ["Si", 0.1667, 0.1667, 0.4241], ["Si", 0.3333, 0.5, 0.4241], ["Si", 0.5, 0.8333, 0.4241], ["Si", 0.5, 0.3333, 0.4241], ["Si", 0.6667, 0.6667, 0.4241], ["Si", 0.8333, 0.0, 0.4241], ["Si", 0.6667, 0.1667, 0.4241], ["Si", 0.8333, 0.5, 0.4241], ["Si", 0.0, 0.8333, 0.4241], ["Si", 0.0, 0.3333, 0.4241], ["C", 1.0, 0.5, 0.4108], ["C", 0.1667, 0.8333, 0.4108], ["C", 0.0, 0.0, 0.4108], ["C", 0.1667, 0.3333, 0.4108], ["C", 0.3333, 0.6667, 0.4108], ["C", 0.3333, 0.1667, 0.4108], ["C", 0.5, 0.5, 0.4108], ["C", 0.6667, 0.8333, 0.4108], ["C", 0.5, 1.0, 0.4108], ["C", 0.6667, 0.3333, 0.4108], ["C", 0.8333, 0.6667, 0.4108], ["C", 0.8333, 0.1667, 0.4108], ["Si", 1.0, 0.5, 0.3703], ["Si", 0.1667, 0.8333, 0.3703], ["Si", 0.0, 0.0, 0.3703], ["Si", 0.1667, 0.3333, 0.3703], ["Si", 0.3333, 0.6667, 0.3703], ["Si", 0.3333, 0.1667, 0.3703], ["Si", 0.5, 0.5, 0.3703], ["Si", 0.6667, 0.8333, 0.3703], ["Si", 0.5, 1.0, 0.3703], ["Si", 0.6667, 0.3333, 0.3703], ["Si", 0.8333, 0.6667, 0.3703], ["Si", 0.8333, 0.1667, 0.3703], ["C", 0.1667, 0.6667, 0.3569], ["C", 0.3333, 0.0, 0.3569], ["C", 0.1667, 0.1667, 0.3569], ["C", 0.3333, 0.5, 0.3569], ["C", 0.5, 0.8333, 0.3569], ["C", 0.5, 0.3333, 0.3569], ["C", 0.6667, 0.6667, 0.3569], ["C", 0.8333, 0.0, 0.3569], ["C", 0.6667, 0.1667, 0.3569], ["C", 0.8333, 0.5, 0.3569], ["C", 0.0, 0.8333, 0.3569], ["C", 0.0, 0.3333, 0.3569], ["H", 0.1667, 0.6667, 0.334], ["H", 0.3333, 0.0, 0.334], ["H", 0.1667, 0.1667, 0.334], ["H", 0.3333, 0.5, 0.334], ["H", 0.5, 0.8333, 0.334], ["H", 0.5, 0.3333, 0.334], ["H", 0.6667, 0.6667, 0.334], ["H", 0.8333, 0.0, 0.334], ["H", 0.6667, 0.1667, 0.334], ["H", 0.8333, 0.5, 0.334], ["H", 0.0, 0.8333, 0.334], ["H", 0.0, 0.3333, 0.334], ["Si", 0.9993, 0.5028, 0.9997], ["Si", 0.1727, 0.8422, 0.9985], ["Si", 0.9995, 0.0043, 0.0012], ["Si", 0.166, 0.335, 0.9999], ["Si", 0.3337, 0.6683, 0.9998], ["Si", 0.3348, 0.1704, 0.0011], ["Si", 0.5004, 0.502, 0.0001], ["Si", 0.6633, 0.8319, 0.0009], ["Si", 0.5006, 0.0036, 0.0005], ["Si", 0.6656, 0.3357, 0.0017], ["Si", 0.8346, 0.671, 0.9998], ["Si", 0.8333, 0.1736, 0.0005], ["C", 0.1671, 0.6707, 0.0118], ["C", 0.3347, 0.0035, 0.0144], ["C", 0.1661, 0.1689, 0.0136], ["C", 0.3328, 0.5012, 0.0132], ["C", 0.4995, 0.8348, 0.0134], ["C", 0.5002, 0.3373, 0.0139], ["C", 0.667, 0.6682, 0.014], ["C", 0.8306, 0.0027, 0.0129], ["C", 0.6677, 0.1692, 0.014], ["C", 0.8343, 0.5044, 0.0135], ["C", 0.003, 0.838, 0.0126], ["C", 0.0005, 0.337, 0.0138], ["Si", 0.1667, 0.6675, 0.0532], ["Si", 0.3332, 0.0002, 0.0541], ["Si", 0.1665, 0.1668, 0.054], ["Si", 0.3331, 0.5001, 0.0537], ["Si", 0.4998, 0.8333, 0.0539], ["Si", 0.5, 0.3342, 0.0541], ["Si", 0.6666, 0.6666, 0.054], ["Si", 0.8326, 0.0005, 0.0539], ["Si", 0.667, 0.1669, 0.0542], ["Si", 0.8337, 0.5011, 0.0538], ["Si", 0.0011, 0.8343, 0.0535], ["Si", 0.0, 0.3341, 0.0539], ["C", 0.1667, 0.5, 0.0671], ["C", 0.3333, 0.8333, 0.0671], ["C", 0.1667, 1.0, 0.0671], ["C", 0.3333, 0.3333, 0.0671], ["C", 0.5, 0.6667, 0.0671], ["C", 0.5, 0.1667, 0.0671], ["C", 0.6667, 0.5, 0.0671], ["C", 0.8333, 0.8333, 0.0671], ["C", 0.6667, 1.0, 0.0671], ["C", 0.8333, 0.3333, 0.0671], ["C", 0.0, 0.6667, 0.0671], ["C", 0.0, 0.1667, 0.0671], ["Si", 0.1667, 0.5, 0.1076], ["Si", 0.3333, 0.8333, 0.1076], ["Si", 0.1667, 1.0, 0.1076], ["Si", 0.3333, 0.3333, 0.1076], ["Si", 0.5, 0.6667, 0.1076], ["Si", 0.5, 0.1667, 0.1076], ["Si", 0.6667, 0.5, 0.1076], ["Si", 0.8333, 0.8333, 0.1076], ["Si", 0.6667, 1.0, 0.1076], ["Si", 0.8333, 0.3333, 0.1076], ["Si", 0.0, 0.6667, 0.1076], ["Si", 0.0, 0.1667, 0.1076], ["C", 0.1667, 0.6667, 0.1211], ["C", 0.3333, 0.0, 0.1211], ["C", 0.1667, 0.1667, 0.1211], ["C", 0.3333, 0.5, 0.1211], ["C", 0.5, 0.8333, 0.1211], ["C", 0.5, 0.3333, 0.1211], ["C", 0.6667, 0.6667, 0.1211], ["C", 0.8333, 0.0, 0.1211], ["C", 0.6667, 0.1667, 0.1211], ["C", 0.8333, 0.5, 0.1211], ["C", 0.0, 0.8333, 0.1211], ["C", 0.0, 0.3333, 0.1211], ["Si", 0.1667, 0.6667, 0.1614], ["Si", 0.3333, 0.0, 0.1614], ["Si", 0.1667, 0.1667, 0.1614], ["Si", 0.3333, 0.5, 0.1614], ["Si", 0.5, 0.8333, 0.1614], ["Si", 0.5, 0.3333, 0.1614], ["Si", 0.6667, 0.6667, 0.1614], ["Si", 0.8333, 0.0, 0.1614], ["Si", 0.6667, 0.1667, 0.1614], ["Si", 0.8333, 0.5, 0.1614], ["Si", 0.0, 0.8333, 0.1614], ["Si", 0.0, 0.3333, 0.1614], ["C", 1.0, 0.5, 0.1747], ["C", 0.1667, 0.8333, 0.1747], ["C", 0.0, 0.0, 0.1747], ["C", 0.1667, 0.3333, 0.1747], ["C", 0.3333, 0.6667, 0.1747], ["C", 0.3333, 0.1667, 0.1747], ["C", 0.5, 0.5, 0.1747], ["C", 0.6667, 0.8333, 0.1747], ["C", 0.5, 1.0, 0.1747], ["C", 0.6667, 0.3333, 0.1747], ["C", 0.8333, 0.6667, 0.1747], ["C", 0.8333, 0.1667, 0.1747], ["Si", 1.0, 0.5, 0.2152], ["Si", 0.1667, 0.8333, 0.2152], ["Si", 0.0, 0.0, 0.2152], ["Si", 0.1667, 0.3333, 0.2152], ["Si", 0.3333, 0.6667, 0.2152], ["Si", 0.3333, 0.1667, 0.2152], ["Si", 0.5, 0.5, 0.2152], ["Si", 0.6667, 0.8333, 0.2152], ["Si", 0.5, 1.0, 0.2152], ["Si", 0.6667, 0.3333, 0.2152], ["Si", 0.8333, 0.6667, 0.2152], ["Si", 0.8333, 0.1667, 0.2152], ["C", 0.1667, 0.6667, 0.2287], ["C", 0.3333, 0.0, 0.2287], ["C", 0.1667, 0.1667, 0.2287], ["C", 0.3333, 0.5, 0.2287], ["C", 0.5, 0.8333, 0.2287], ["C", 0.5, 0.3333, 0.2287], ["C", 0.6667, 0.6667, 0.2287], ["C", 0.8333, 0.0, 0.2287], ["C", 0.6667, 0.1667, 0.2287], ["C", 0.8333, 0.5, 0.2287], ["C", 0.0, 0.8333, 0.2287], ["C", 0.0, 0.3333, 0.2287], ["H", 0.1667, 0.6667, 0.2515], ["H", 0.3333, 0.0, 0.2515], ["H", 0.1667, 0.1667, 0.2515], ["H", 0.3333, 0.5, 0.2515], ["H", 0.5, 0.8333, 0.2515], ["H", 0.5, 0.3333, 0.2515], ["H", 0.6667, 0.6667, 0.2515], ["H", 0.8333, 0.0, 0.2515], ["H", 0.6667, 0.1667, 0.2515], ["H", 0.8333, 0.5, 0.2515], ["H", 0.0, 0.8333, 0.2515], ["H", 0.0, 0.3333, 0.2515], ["Al", 0.5947, 0.4199, 0.7059], ["O", 0.2575, 0.0021, 0.8093], ["O", 0.0022, 0.2409, 0.734], ["Al", 0.3994, 0.522, 0.878], ["O", 0.4928, 0.875, 0.6661], ["O", 0.9689, 0.8187, 0.787], ["O", 0.8222, 0.9722, 0.7075], ["O", 0.4808, 0.0003, 0.6192], ["O", 0.0111, 0.6217, 0.7483], ["Al", 0.8109, 0.1035, 0.7277], ["O", 0.0094, 0.972, 0.8704], ["O", 0.5567, 0.5599, 0.7158], ["Al", 0.2283, 0.8702, 0.8346], ["Al", 0.4042, 0.5901, 0.7128], ["Al", 0.5103, 0.9164, 0.7027], ["Al", 0.6402, 0.4943, 0.8467], ["O", 0.566, 0.0929, 0.865], ["O", 0.8397, 0.6904, 0.6229], ["O", 0.075, 0.8056, 0.7114], ["Al", 0.9997, 0.1207, 0.7621], ["Al", 0.1962, 0.786, 0.741], ["Sr", 0.1875, 0.1645, 0.8398], ["Al", 0.2135, 0.8511, 0.687], ["O", 0.8281, 0.8721, 0.915], ["O", 0.0344, 0.4619, 0.8915], ["O", 0.6718, 0.3328, 0.9672], ["Al", 0.9717, 0.9286, 0.7089], ["O", 0.7786, 0.4485, 0.8575], ["O", 0.1778, 0.8573, 0.6196], ["O", 0.8387, 0.6915, 0.9653], ["O", 0.6948, 0.9405, 0.8784], ["O", 0.8098, 0.0569, 0.7662], ["O", 0.9993, 0.4855, 0.6193], ["Al", 0.0438, 0.8307, 0.8745], ["O", 0.355, 0.832, 0.8197], ["O", 0.1586, 0.3337, 0.6201], ["O", 0.6748, 0.8309, 0.6216], ["Sr", 0.5356, 0.3584, 0.9251], ["O", 0.3286, 0.4917, 0.749], ["Al", 0.8328, 0.8351, 0.949], ["O", 0.1085, 0.1377, 0.7907], ["O", 0.7343, 0.6549, 0.8278], ["O", 0.0007, 0.9878, 0.6204], ["O", 0.4947, 0.0077, 0.9661], ["O", 0.1049, 0.4629, 0.7736], ["O", 0.7787, 0.3863, 0.9161], ["O", 0.5016, 0.5123, 0.9648], ["Al", 0.0439, 0.309, 0.8838], ["O", 0.3051, 0.7568, 0.767], ["Al", 0.528, 0.8042, 0.8902], ["Al", 0.4845, 0.3293, 0.6372], ["Al", 0.5203, 0.7316, 0.6495], ["O", 0.7635, 0.2098, 0.8198], ["Sr", 0.8318, 0.4891, 0.6535], ["O", 0.1949, 0.7131, 0.6645], ["O", 0.4719, 0.6373, 0.9117], ["O", 0.2063, 0.5538, 0.7128], ["Al", 0.6171, 0.2015, 0.7466], ["O", 0.6865, 0.7517, 0.6687], ["O", 0.1507, 0.3168, 0.9653], ["O", 0.3469, 0.6669, 0.9648], ["Al", 0.1974, 0.5548, 0.6742], ["Al", 0.8903, 0.497, 0.8883], ["O", 0.2459, 0.9324, 0.87], ["O", 0.3194, 0.1705, 0.6217], ["Al", 0.7132, 0.0779, 0.8516], ["O", 0.2482, 0.9501, 0.7589], ["O", 0.9748, 0.0074, 0.9652], ["Al", 0.8821, 0.0059, 0.8883], ["Al", 0.3466, 0.8639, 0.6405], ["Al", 0.6998, 0.0739, 0.7928], ["Al", 0.9079, 0.6501, 0.7224], ["O", 0.4092, 0.8531, 0.9043], ["O", 0.3425, 0.17, 0.9666], ["O", 0.544, 0.0665, 0.7759], ["O", 0.9098, 0.1662, 0.8625], ["O", 0.3655, 0.7031, 0.6226], ["O", 0.7945, 0.3067, 0.7597], ["Al", 0.6854, 0.7621, 0.7066], ["Al", 0.9401, 0.4702, 0.7714], ["O", 0.5471, 0.3114, 0.7376], ["O", 0.8499, 0.1839, 0.6211], ["O", 0.3967, 0.0988, 0.9163], ["O", 0.0409, 0.7518, 0.84], ["O", 0.4931, 0.487, 0.6216], ["Sr", 0.1711, 0.6688, 0.9268], ["Al", 0.2981, 0.5963, 0.7764], ["O", 0.6414, 0.0902, 0.7195], ["O", 0.5215, 0.4609, 0.8746], ["O", 0.6435, 0.9394, 0.8205], ["O", 0.5343, 0.3514, 0.6724], ["Al", 0.1575, 0.996, 0.6403], ["O", 0.3803, 0.5872, 0.6738], ["Al", 0.9015, 0.6938, 0.8136], ["O", 0.535, 0.7801, 0.7192], ["Al", 0.42, 0.0075, 0.8877], ["O", 0.2883, 0.9917, 0.6637], ["O", 0.9861, 0.4919, 0.9646], ["O", 0.1964, 0.8635, 0.9634], ["Al", 0.0003, 0.176, 0.9488], ["O", 0.992, 0.1759, 0.9124], ["O", 0.0558, 0.0211, 0.7414], ["Al", 0.1221, 0.9798, 0.7778], ["Al", 0.4914, 0.6575, 0.9491], ["Sr", 0.5469, 0.4924, 0.7756], ["O", 0.2267, 0.3729, 0.8742], ["O", 0.034, 0.3963, 0.6687], ["Al", 0.7446, 0.3615, 0.8228], ["O", 0.9795, 0.6845, 0.8975], ["O", 0.8484, 0.1951, 0.9639], ["O", 0.8769, 0.5152, 0.8022], ["O", 0.5806, 0.3642, 0.8181], ["Al", 0.8365, 0.8384, 0.6425], ["Al", 0.4818, 0.7692, 0.8249], ["Al", 0.3559, 0.0272, 0.9503], ["O", 0.4283, 0.6231, 0.8014], ["Al", 0.1395, 0.4174, 0.7382], ["O", 0.9972, 0.9199, 0.6695], ["Al", 0.3611, 0.9352, 0.7855], ["Al", 0.0079, 0.3334, 0.6341], ["O", 0.4516, 0.6884, 0.8595], ["Al", 0.8238, 0.3507, 0.949], ["O", 0.8292, 0.758, 0.7244], ["O", 0.6397, 0.333, 0.6206], ["O", 0.7878, 0.4995, 0.7041], ["O", 0.6591, 0.8113, 0.9646], ["O", 0.3357, 0.8689, 0.7138]]}, "structure_after_r2scan": {"lattice_angstrom": [[9.228, 5.328, 0.0], [-9.228, 5.328, 0.0], [0.0, 0.0, 46.804]], "sites_fractional": [["Si", 0.0003, 0.4974, 0.5845], ["Si", 0.1673, 0.8344, 0.5842], ["Si", 0.9995, 0.9982, 0.5849], ["Si", 0.167, 0.3335, 0.5852], ["Si", 0.3398, 0.6706, 0.5866], ["Si", 0.3292, 0.1638, 0.5849], ["Si", 0.4987, 0.4978, 0.5863], ["Si", 0.667, 0.8325, 0.5858], ["Si", 0.4984, 0.0006, 0.5853], ["Si", 0.6621, 0.3309, 0.5855], ["Si", 0.8337, 0.6685, 0.5867], ["Si", 0.8335, 0.1669, 0.5861], ["C", 0.1694, 0.6671, 0.573], ["C", 0.3323, 0.0008, 0.5711], ["C", 0.1649, 0.1654, 0.5721], ["C", 0.3347, 0.5017, 0.5729], ["C", 0.5028, 0.835, 0.572], ["C", 0.4963, 0.3311, 0.5719], ["C", 0.6659, 0.6651, 0.5728], ["C", 0.8331, 0.9992, 0.5728], ["C", 0.6668, 0.1669, 0.5726], ["C", 0.8322, 0.5004, 0.5732], ["C", 0.9993, 0.832, 0.5717], ["C", 0.0, 0.3319, 0.571], ["Si", 0.1677, 0.6667, 0.5321], ["Si", 0.3332, 0.0006, 0.5314], ["Si", 0.1662, 0.1662, 0.5317], ["Si", 0.3337, 0.5008, 0.5322], ["Si", 0.5007, 0.8334, 0.5319], ["Si", 0.4989, 0.3326, 0.5318], ["Si", 0.6663, 0.666, 0.5322], ["Si", 0.8331, 0.9998, 0.5321], ["Si", 0.6668, 0.1667, 0.5321], ["Si", 0.8328, 0.5001, 0.5322], ["Si", 0.9996, 0.8328, 0.5316], ["Si", 0.9998, 0.3327, 0.5315], ["C", 0.1667, 0.5, 0.5184], ["C", 0.3333, 0.8333, 0.5184], ["C", 0.1667, 1.0, 0.5184], ["C", 0.3333, 0.3333, 0.5184], ["C", 0.5, 0.6667, 0.5184], ["C", 0.5, 0.1667, 0.5184], ["C", 0.6667, 0.5, 0.5184], ["C", 0.8333, 0.8333, 0.5184], ["C", 0.6667, 1.0, 0.5184], ["C", 0.8333, 0.3333, 0.5184], ["C", 0.0, 0.6667, 0.5184], ["C", 0.0, 0.1667, 0.5184], ["Si", 0.1667, 0.5, 0.4779], ["Si", 0.3333, 0.8333, 0.4779], ["Si", 0.1667, 1.0, 0.4779], ["Si", 0.3333, 0.3333, 0.4779], ["Si", 0.5, 0.6667, 0.4779], ["Si", 0.5, 0.1667, 0.4779], ["Si", 0.6667, 0.5, 0.4779], ["Si", 0.8333, 0.8333, 0.4779], ["Si", 0.6667, 1.0, 0.4779], ["Si", 0.8333, 0.3333, 0.4779], ["Si", 0.0, 0.6667, 0.4779], ["Si", 0.0, 0.1667, 0.4779], ["C", 0.1667, 0.6667, 0.4644], ["C", 0.3333, 0.0, 0.4644], ["C", 0.1667, 0.1667, 0.4644], ["C", 0.3333, 0.5, 0.4644], ["C", 0.5, 0.8333, 0.4644], ["C", 0.5, 0.3333, 0.4644], ["C", 0.6667, 0.6667, 0.4644], ["C", 0.8333, 0.0, 0.4644], ["C", 0.6667, 0.1667, 0.4644], ["C", 0.8333, 0.5, 0.4644], ["C", 0.0, 0.8333, 0.4644], ["C", 0.0, 0.3333, 0.4644], ["Si", 0.1667, 0.6667, 0.4241], ["Si", 0.3333, 0.0, 0.4241], ["Si", 0.1667, 0.1667, 0.4241], ["Si", 0.3333, 0.5, 0.4241], ["Si", 0.5, 0.8333, 0.4241], ["Si", 0.5, 0.3333, 0.4241], ["Si", 0.6667, 0.6667, 0.4241], ["Si", 0.8333, 0.0, 0.4241], ["Si", 0.6667, 0.1667, 0.4241], ["Si", 0.8333, 0.5, 0.4241], ["Si", 0.0, 0.8333, 0.4241], ["Si", 0.0, 0.3333, 0.4241], ["C", 1.0, 0.5, 0.4108], ["C", 0.1667, 0.8333, 0.4108], ["C", 0.0, 0.0, 0.4108], ["C", 0.1667, 0.3333, 0.4108], ["C", 0.3333, 0.6667, 0.4108], ["C", 0.3333, 0.1667, 0.4108], ["C", 0.5, 0.5, 0.4108], ["C", 0.6667, 0.8333, 0.4108], ["C", 0.5, 1.0, 0.4108], ["C", 0.6667, 0.3333, 0.4108], ["C", 0.8333, 0.6667, 0.4108], ["C", 0.8333, 0.1667, 0.4108], ["Si", 1.0, 0.5, 0.3703], ["Si", 0.1667, 0.8333, 0.3703], ["Si", 0.0, 0.0, 0.3703], ["Si", 0.1667, 0.3333, 0.3703], ["Si", 0.3333, 0.6667, 0.3703], ["Si", 0.3333, 0.1667, 0.3703], ["Si", 0.5, 0.5, 0.3703], ["Si", 0.6667, 0.8333, 0.3703], ["Si", 0.5, 1.0, 0.3703], ["Si", 0.6667, 0.3333, 0.3703], ["Si", 0.8333, 0.6667, 0.3703], ["Si", 0.8333, 0.1667, 0.3703], ["C", 0.1667, 0.6667, 0.3569], ["C", 0.3333, 0.0, 0.3569], ["C", 0.1667, 0.1667, 0.3569], ["C", 0.3333, 0.5, 0.3569], ["C", 0.5, 0.8333, 0.3569], ["C", 0.5, 0.3333, 0.3569], ["C", 0.6667, 0.6667, 0.3569], ["C", 0.8333, 0.0, 0.3569], ["C", 0.6667, 0.1667, 0.3569], ["C", 0.8333, 0.5, 0.3569], ["C", 0.0, 0.8333, 0.3569], ["C", 0.0, 0.3333, 0.3569], ["H", 0.1667, 0.6667, 0.334], ["H", 0.3333, 0.0, 0.334], ["H", 0.1667, 0.1667, 0.334], ["H", 0.3333, 0.5, 0.334], ["H", 0.5, 0.8333, 0.334], ["H", 0.5, 0.3333, 0.334], ["H", 0.6667, 0.6667, 0.334], ["H", 0.8333, 0.0, 0.334], ["H", 0.6667, 0.1667, 0.334], ["H", 0.8333, 0.5, 0.334], ["H", 0.0, 0.8333, 0.334], ["H", 0.0, 0.3333, 0.334], ["Si", 0.9981, 0.4991, 0.9995], ["Si", 0.1716, 0.8381, 0.9984], ["Si", 0.9989, 0.0003, 0.0011], ["Si", 0.1651, 0.3316, 0.9995], ["Si", 0.3337, 0.6651, 0.9995], ["Si", 0.3343, 0.1672, 0.0005], ["Si", 0.4999, 0.4983, 0.0001], ["Si", 0.6629, 0.8286, 0.0006], ["Si", 0.5003, 0.0005, 0.0002], ["Si", 0.6654, 0.3328, 0.0015], ["Si", 0.8337, 0.6671, 0.9999], ["Si", 0.8329, 0.1697, 0.0005], ["C", 0.1667, 0.6673, 0.0115], ["C", 0.3341, 0.0006, 0.0141], ["C", 0.1659, 0.166, 0.0133], ["C", 0.3321, 0.4981, 0.013], ["C", 0.4994, 0.8323, 0.0131], ["C", 0.4996, 0.3338, 0.0137], ["C", 0.6663, 0.6653, 0.0139], ["C", 0.8303, 0.9996, 0.0128], ["C", 0.6672, 0.1662, 0.0139], ["C", 0.8337, 0.5013, 0.0136], ["C", 0.0024, 0.8348, 0.0126], ["C", 0.0001, 0.3341, 0.0136], ["Si", 0.1667, 0.6668, 0.0531], ["Si", 0.3331, 0.9998, 0.0539], ["Si", 0.1666, 0.1663, 0.0538], ["Si", 0.3328, 0.4994, 0.0535], ["Si", 0.4998, 0.8329, 0.0537], ["Si", 0.4999, 0.3336, 0.054], ["Si", 0.6663, 0.666, 0.054], ["Si", 0.8322, 0.9999, 0.0538], ["Si", 0.6669, 0.1664, 0.054], ["Si", 0.8335, 0.5005, 0.0538], ["Si", 0.0011, 0.8338, 0.0535], ["Si", 1.0, 0.3336, 0.0538], ["C", 0.1667, 0.5, 0.0671], ["C", 0.3333, 0.8333, 0.0671], ["C", 0.1667, 1.0, 0.0671], ["C", 0.3333, 0.3333, 0.0671], ["C", 0.5, 0.6667, 0.0671], ["C", 0.5, 0.1667, 0.0671], ["C", 0.6667, 0.5, 0.0671], ["C", 0.8333, 0.8333, 0.0671], ["C", 0.6667, 1.0, 0.0671], ["C", 0.8333, 0.3333, 0.0671], ["C", 0.0, 0.6667, 0.0671], ["C", 0.0, 0.1667, 0.0671], ["Si", 0.1667, 0.5, 0.1076], ["Si", 0.3333, 0.8333, 0.1076], ["Si", 0.1667, 1.0, 0.1076], ["Si", 0.3333, 0.3333, 0.1076], ["Si", 0.5, 0.6667, 0.1076], ["Si", 0.5, 0.1667, 0.1076], ["Si", 0.6667, 0.5, 0.1076], ["Si", 0.8333, 0.8333, 0.1076], ["Si", 0.6667, 1.0, 0.1076], ["Si", 0.8333, 0.3333, 0.1076], ["Si", 0.0, 0.6667, 0.1076], ["Si", 0.0, 0.1667, 0.1076], ["C", 0.1667, 0.6667, 0.1211], ["C", 0.3333, 0.0, 0.1211], ["C", 0.1667, 0.1667, 0.1211], ["C", 0.3333, 0.5, 0.1211], ["C", 0.5, 0.8333, 0.1211], ["C", 0.5, 0.3333, 0.1211], ["C", 0.6667, 0.6667, 0.1211], ["C", 0.8333, 0.0, 0.1211], ["C", 0.6667, 0.1667, 0.1211], ["C", 0.8333, 0.5, 0.1211], ["C", 0.0, 0.8333, 0.1211], ["C", 0.0, 0.3333, 0.1211], ["Si", 0.1667, 0.6667, 0.1614], ["Si", 0.3333, 0.0, 0.1614], ["Si", 0.1667, 0.1667, 0.1614], ["Si", 0.3333, 0.5, 0.1614], ["Si", 0.5, 0.8333, 0.1614], ["Si", 0.5, 0.3333, 0.1614], ["Si", 0.6667, 0.6667, 0.1614], ["Si", 0.8333, 0.0, 0.1614], ["Si", 0.6667, 0.1667, 0.1614], ["Si", 0.8333, 0.5, 0.1614], ["Si", 0.0, 0.8333, 0.1614], ["Si", 0.0, 0.3333, 0.1614], ["C", 1.0, 0.5, 0.1747], ["C", 0.1667, 0.8333, 0.1747], ["C", 0.0, 0.0, 0.1747], ["C", 0.1667, 0.3333, 0.1747], ["C", 0.3333, 0.6667, 0.1747], ["C", 0.3333, 0.1667, 0.1747], ["C", 0.5, 0.5, 0.1747], ["C", 0.6667, 0.8333, 0.1747], ["C", 0.5, 1.0, 0.1747], ["C", 0.6667, 0.3333, 0.1747], ["C", 0.8333, 0.6667, 0.1747], ["C", 0.8333, 0.1667, 0.1747], ["Si", 1.0, 0.5, 0.2152], ["Si", 0.1667, 0.8333, 0.2152], ["Si", 0.0, 0.0, 0.2152], ["Si", 0.1667, 0.3333, 0.2152], ["Si", 0.3333, 0.6667, 0.2152], ["Si", 0.3333, 0.1667, 0.2152], ["Si", 0.5, 0.5, 0.2152], ["Si", 0.6667, 0.8333, 0.2152], ["Si", 0.5, 1.0, 0.2152], ["Si", 0.6667, 0.3333, 0.2152], ["Si", 0.8333, 0.6667, 0.2152], ["Si", 0.8333, 0.1667, 0.2152], ["C", 0.1667, 0.6667, 0.2287], ["C", 0.3333, 0.0, 0.2287], ["C", 0.1667, 0.1667, 0.2287], ["C", 0.3333, 0.5, 0.2287], ["C", 0.5, 0.8333, 0.2287], ["C", 0.5, 0.3333, 0.2287], ["C", 0.6667, 0.6667, 0.2287], ["C", 0.8333, 0.0, 0.2287], ["C", 0.6667, 0.1667, 0.2287], ["C", 0.8333, 0.5, 0.2287], ["C", 0.0, 0.8333, 0.2287], ["C", 0.0, 0.3333, 0.2287], ["H", 0.1667, 0.6667, 0.2515], ["H", 0.3333, 0.0, 0.2515], ["H", 0.1667, 0.1667, 0.2515], ["H", 0.3333, 0.5, 0.2515], ["H", 0.5, 0.8333, 0.2515], ["H", 0.5, 0.3333, 0.2515], ["H", 0.6667, 0.6667, 0.2515], ["H", 0.8333, 0.0, 0.2515], ["H", 0.6667, 0.1667, 0.2515], ["H", 0.8333, 0.5, 0.2515], ["H", 0.0, 0.8333, 0.2515], ["H", 0.0, 0.3333, 0.2515], ["Al", 0.5915, 0.3989, 0.7056], ["O", 0.2579, 0.9789, 0.8089], ["O", 0.004, 0.2192, 0.7337], ["Al", 0.3983, 0.503, 0.8782], ["O", 0.4945, 0.8619, 0.6657], ["O", 0.969, 0.7932, 0.7861], ["O", 0.8218, 0.9525, 0.7077], ["O", 0.4805, 0.9937, 0.6191], ["O", 0.0107, 0.597, 0.7475], ["Al", 0.811, 0.0842, 0.7277], ["O", 0.0073, 0.9516, 0.8697], ["O", 0.5552, 0.5404, 0.7152], ["Al", 0.2306, 0.8494, 0.8347], ["Al", 0.4035, 0.5711, 0.7121], ["Al", 0.5097, 0.8979, 0.7024], ["Al", 0.6398, 0.4737, 0.8466], ["O", 0.5644, 0.0711, 0.8643], ["O", 0.8398, 0.6841, 0.6221], ["O", 0.0731, 0.7827, 0.711], ["Al", 0.9998, 0.0979, 0.7621], ["Al", 0.1958, 0.7629, 0.7404], ["Sr", 0.1888, 0.1425, 0.8397], ["Al", 0.2131, 0.8367, 0.6866], ["O", 0.8266, 0.8521, 0.9145], ["O", 0.0333, 0.4424, 0.8916], ["O", 0.6723, 0.3288, 0.967], ["Al", 0.9706, 0.9083, 0.7089], ["O", 0.7788, 0.428, 0.8572], ["O", 0.1781, 0.8498, 0.6193], ["O", 0.8376, 0.6844, 0.9654], ["O", 0.6945, 0.9196, 0.8777], ["O", 0.8098, 0.0353, 0.766], ["O", 0.9978, 0.4795, 0.619], ["Al", 0.0431, 0.8113, 0.874], ["O", 0.3542, 0.8083, 0.8192], ["O", 0.1585, 0.3306, 0.6197], ["O", 0.6751, 0.8242, 0.6214], ["Sr", 0.5336, 0.3467, 0.9258], ["O", 0.3284, 0.4708, 0.7485], ["Al", 0.8324, 0.8273, 0.9491], ["O", 0.1085, 0.1129, 0.7906], ["O", 0.734, 0.6323, 0.8271], ["O", 0.0016, 0.9816, 0.6206], ["O", 0.4944, 0.0037, 0.9658], ["O", 0.1047, 0.4411, 0.7734], ["O", 0.7755, 0.3692, 0.9159], ["O", 0.5008, 0.5053, 0.9648], ["Al", 0.0426, 0.2893, 0.8837], ["O", 0.3054, 0.7341, 0.7663], ["Al", 0.5273, 0.7857, 0.8899], ["Al", 0.4834, 0.3236, 0.6367], ["Al", 0.52, 0.7176, 0.6487], ["O", 0.7626, 0.1879, 0.8194], ["Sr", 0.8314, 0.4843, 0.6527], ["O", 0.1962, 0.7002, 0.664], ["O", 0.4715, 0.6203, 0.9117], ["O", 0.2073, 0.534, 0.7124], ["Al", 0.616, 0.1803, 0.7463], ["O", 0.6861, 0.7368, 0.668], ["O", 0.1479, 0.3118, 0.9649], ["O", 0.348, 0.6618, 0.9644], ["Al", 0.1975, 0.5412, 0.6737], ["Al", 0.8896, 0.4775, 0.8883], ["O", 0.2458, 0.914, 0.8698], ["O", 0.3193, 0.1643, 0.6215], ["Al", 0.7126, 0.0569, 0.8513], ["O", 0.2474, 0.9266, 0.7585], ["O", 0.9731, 0.0004, 0.9649], ["Al", 0.8818, 0.9868, 0.8881], ["Al", 0.3497, 0.8546, 0.6402], ["Al", 0.6989, 0.0515, 0.7925], ["Al", 0.9063, 0.6277, 0.7222], ["O", 0.4088, 0.8354, 0.9038], ["O", 0.3418, 0.1645, 0.9658], ["O", 0.5435, 0.0439, 0.7755], ["O", 0.9091, 0.1466, 0.8622], ["O", 0.3663, 0.6963, 0.622], ["O", 0.7944, 0.2849, 0.759], ["Al", 0.6846, 0.7434, 0.706], ["Al", 0.9397, 0.4475, 0.7712], ["O", 0.5444, 0.2892, 0.7373], ["O", 0.8486, 0.1784, 0.6207], ["O", 0.3961, 0.085, 0.9157], ["O", 0.0422, 0.7324, 0.8395], ["O", 0.4933, 0.4834, 0.6214], ["Sr", 0.1689, 0.657, 0.9273], ["Al", 0.2981, 0.5739, 0.7763], ["O", 0.6418, 0.0708, 0.7191], ["O", 0.5201, 0.442, 0.8743], ["O", 0.6436, 0.9173, 0.8201], ["O", 0.5276, 0.3365, 0.6721], ["Al", 0.1587, 0.9858, 0.6402], ["O", 0.3802, 0.5728, 0.6731], ["Al", 0.9018, 0.6719, 0.8132], ["O", 0.5341, 0.761, 0.7185], ["Al", 0.4207, 0.9914, 0.8878], ["O", 0.2887, 0.9792, 0.6638], ["O", 0.9836, 0.4856, 0.9643], ["O", 0.1944, 0.857, 0.9631], ["Al", 0.9988, 0.1682, 0.9488], ["O", 0.9906, 0.1569, 0.9123], ["O", 0.0558, 0.9988, 0.7413], ["Al", 0.1216, 0.956, 0.7773], ["Al", 0.4917, 0.6499, 0.949], ["Sr", 0.5485, 0.4712, 0.7752], ["O", 0.2257, 0.3534, 0.8739], ["O", 0.0322, 0.3854, 0.6685], ["Al", 0.7431, 0.3392, 0.8228], ["O", 0.9784, 0.6651, 0.8968], ["O", 0.8471, 0.1881, 0.9636], ["O", 0.8754, 0.4922, 0.8019], ["O", 0.5797, 0.343, 0.8181], ["Al", 0.8367, 0.8294, 0.6421], ["Al", 0.4823, 0.7474, 0.8247], ["Al", 0.3537, 0.0196, 0.9503], ["O", 0.4293, 0.6016, 0.801], ["Al", 0.1395, 0.3969, 0.7378], ["O", 0.9979, 0.9056, 0.6695], ["Al", 0.3598, 0.9116, 0.7851], ["Al", 0.0061, 0.3268, 0.6336], ["O", 0.4505, 0.6683, 0.8594], ["Al", 0.8223, 0.3418, 0.9492], ["O", 0.8277, 0.7362, 0.7233], ["O", 0.6397, 0.3303, 0.6202], ["O", 0.7842, 0.4775, 0.7038], ["O", 0.6588, 0.8062, 0.9642], ["O", 0.3349, 0.8503, 0.7133]]}, "definitions": "The barrier for holes is the channel's valence edge less the insulator's, and that for electrons is the insulator's conduction edge less the channel's. By our own rule, the glass's valence edge passes over one filled level for every 20 anions, which in oxides usually puts it 0.2 to 0.7 eV under the highest, and with nitrogen can put it further. Its conduction edge passes over up to as many empty levels that are spread over fewer than ten atoms.", "run_times": ["r²SCAN and HSE06 on the channel's crystal (8 atoms): 8 s on 16 vCPUs (Intel Xeon).", "melt, quench and vibrations of the glass with PET-MAD, 6 runs (120 atoms): 1,367 to 4,129 s each on 4 vCPUs (AMD EPYC, Intel Xeon).", "r²SCAN relaxation of the glass in the DFT code, 6 runs (120 atoms): 89 to 369 s each on 16 vCPUs (AMD EPYC, Intel Xeon).", "levels of the glass in the DFT code, once with HSE06 and twice with dielectric-dependent PBE0, 6 runs (120 atoms): 145 to 418 s each on 16 vCPUs (AMD EPYC, Intel Xeon).", "melt and quench of the insulator on the channel with PET-MAD, 10 runs (295 atoms): 762 to 1,930 s each on 16 vCPUs (AMD EPYC, Intel Xeon).", "r²SCAN relaxation of the stack in the DFT code, 10 runs (391 atoms): 172 to 510 s each on 16 vCPUs (AMD EPYC, Intel Xeon)."]}